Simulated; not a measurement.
{"formula": "Mn8Co", "space_group": "I4/mmm", "property": "magnetic ground state among collinear orders", "method": {"name": "r²SCAN", "program": "dft", "known_error": "On metals of V to Ni other than oxides and halides in our tests, it told rightly whether a magnet has a net moment or is an antiferromagnet in 82 of 96, made strong magnets' net moments 14% too large on average, and gave moments to 13 of 22 that have no magnetic order. Its competing phases and elements may have used one too. Put on one zero, their energies agreed within 0.13 meV per atom in nine of ten, but about one magnetic run in fifty ended in another state."}, "notes": ["The moments are spins alone, and a site's is that within a sphere whose radius is about 0.4 of its atom's shortest bond.", "A label such as Mn1 counts that element's sites, in the structure's order.", "r²SCAN puts the magnetic metals Cr, Fe and Co too low in energy beside many of their compounds, so one that has been made can seem unstable, most of all where that element is among its competing phases.", "r²SCAN can give a metal moments that are too large, or that the real one lacks, and can choose the wrong order.", "r²SCAN's large moments on Mn made several metals' volumes over 5% too large in our tests."], "caution": "Some of these results are doubtful; see the notes after them.", "values": {"magnetic_order": "antiferromagnetic", "kind_of_order_is_decided_in_this_method": true, "net_moment_μB_per_formula_unit": 0.0, "site_moments_μB": {"Mn1": [3.61, -3.61], "Mn2": [3.77, -3.77], "Co": [1.67, -1.67]}, "list_of_orders": [{"order": "the ground state's order (spins opposed in none of the Co–Mn1 pairs at 2.57 Å, all of the Mn1–Mn2 pairs at 2.61 Å and all of the Mn2–Mn2 pairs at 2.67 Å)", "energy_meV_per_magnetic_atom": -255}, {"order": "spins opposed in none of the Co–Mn1 pairs at 2.57 Å, all of the Mn1–Mn2 pairs at 2.61 Å and half of the Mn2–Mn2 pairs at 2.67 Å", "energy_meV_per_magnetic_atom": -205}, {"order": "spins opposed in none of the Co–Mn1 pairs at 2.57 Å, all of the Mn1–Mn2 pairs at 2.61 Å and none of the Mn2–Mn2 pairs at 2.67 Å", "energy_meV_per_magnetic_atom": -177}, {"order": "parallel spins", "energy_meV_per_magnetic_atom": 0}]}, "structure": {"cell": {"a": 9.041, "c": 3.096}, "sites": [["Mn", "8h", 0.3395, 0.3395, 0], ["Mn", "8i", 0.3294, 0, 0], ["Co", "2a", 0, 0, 0]], "relaxed_in": "r²SCAN", "starting_structure": "a calculated one from the Alexandria database"}, "ground_state": {"method": "r²SCAN", "program": "dft", "energy_above_hull_meV_per_atom": 34}, "notes_on_the_results": {"notes": ["By their coarse meshes of k-points, the list's energies can be several meV off.", "The crystal's relaxation moved far from the starting structure.", "Spins are parallel out to 2.57 Å, and opposed in all of the Mn1–Mn2 pairs at 2.61 Å and in all of the Mn2–Mn2 pairs at 2.67 Å.", "This is the lowest state found from 69 collinear starts. The list's distances and energies, per Mn or Co atom, are from rougher runs with fewer k-points, on one structure close to the final one. With the two compared states relaxed and with the full k-points, this state lies 53 meV per Mn or Co atom below the state that parallel spins led to. Some spins of a parallel start turned over by themselves, so there is no relaxed parallel state to compare with. The list leaves out further states, from −152 up."]}}